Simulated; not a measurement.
{"title": "an adsorbed IrBr taking Br from the terrace, and leaving as IrBr₂, on Ir(111) with 1 Br on the cell's terrace", "sort": "a metal adatom's uptake of a ligand, and its desorption", "process": "chemical etching, by neutral molecules or atoms in a vacuum, with no ions, light or solvent", "equation": "*IrBr + *Br → IrBr₂(g)", "notation": "A star marks an atom or group that is bound to the metal, and (g) one molecule in the gas. The adatom is written with every ligand that touches it, whether or not that also touches the terrace.", "surface": "Ir(111), with one Ir adatom as *IrBr, and 1 further Br on the terrace in each cell (1.0 per nm²). A learned potential relaxed 240 arrangements, and DFT 3 of the lowest that have just those ligands on the adatom, a further Br near it and a whole terrace. The lowest that kept those ligands and the terrace in DFT is used, and another form may be lower.", "series": [{"series": "A metal's adatom takes a ligand from the terrace and desorbs (the element that it takes: Br; the atoms of that element that it already has: 1; its other ligands, which are O atoms: 0; the atoms of that element on the cell's terrace: 1)", "what_changes": "the metal and its face", "here": "Ir on Ir(111)"}, {"series": "A metal's adatom takes a ligand from the terrace and desorbs (the metal and its face: Ir on Ir(111); the atoms of that element that it already has: 1; its other ligands, which are O atoms: 0; the atoms of that element on the cell's terrace: 1)", "what_changes": "the element that it takes", "here": "Br"}, {"series": "A metal's adatom takes a ligand from the terrace and desorbs (the metal and its face: Ir on Ir(111); the element that it takes: Br; its other ligands, which are O atoms: 0; the atoms of that element on the cell's terrace: 1)", "what_changes": "the atoms of that element that it already has", "here": 1}, {"series": "A metal's adatom takes a ligand from the terrace and desorbs (the metal and its face: Ir on Ir(111); the element that it takes: Br; the atoms of that element that it already has: 1; its other ligands, which are O atoms: 0)", "what_changes": "the atoms of that element on the cell's terrace", "here": 1}], "method": {"slab": "The slab was cut from the bulk crystal, with 4 atomic layers. The lowest 2 are held at the bulk's places. For this record DFT relaxed all but the 32 held atoms of the slab's 67 (Ir₆₅Br₂), in a periodic cell of 10.84 by 10.84 Å at 120° (1.02 nm²) that is 22.5 Å high.", "dft": "Plane-wave PAW DFT, with a cutoff of 570 eV (around which the plane waves fade out), a 3×3 mesh of k-points shifted from Γ by 0.5 and 0.5 of a step, Gaussian smearing of 0.2 eV and a dipole correction. Each gas is one molecule in a box, at the same cutoff. Structures were converged on r²SCAN+rVV10's own forces, to 0.03 eV/Å unless a doubt says otherwise, by our optimiser, in which a learned potential only chooses the next point. Each energy is then a single point with a search for lower electronic states, magnetic ones included. The values in rev-vdW-DF2 and RPBE are such single points on r²SCAN+rVV10's structures, and not those methods' own minima or saddles. RPBE has no dispersion term, so can put a state that dispersion binds, as it does a large adsorbed molecule, far too high.", "search": "Paths were searched with the potential PET-MAD (PET-MAD-S 1.6, learned from r²SCAN without spin), with D3(BJ) added. From 2 choices of reacting atoms it relaxed 96 poses with the bonds half made, tried to climb from 2 of them to saddles, and drove the bonds from 10 other starts, and found 11 paths, repeats included. The choices were of these sorts: with Br pulled along the terrace; with Br pulled off the terrace. 5 of the lowest paths were then tried in DFT. The record gives the lowest, preferring those without side reactions. Each saddle has a negative curvature in DFT, and was followed down on both sides. A lower path, or another reaction altogether, may exist. Beside those counts, a second search from 22 new starts, with another learned potential, offered DFT two further paths. Lastly, a learned potential tried 258 hops, turns and uptakes, in search of a lower route, with any minima that the terrace's symmetry or an exchange of like atoms relates taken as one. That gave none that DFT confirmed as clearly lower.", "zero_point_terms": "They are harmonic, from the vibrations of 9 atoms at and around the reacting bonds, with all the others held.", "warnings": "The optimiser's points go through the program's interface for dynamics, which can warn of a trajectory's energy whenever the search jumps to an unrelated structure. A real change of electronic state at a given structure shows against its single point, and is then listed as a doubt."}, "known_errors": ["This sort of step hasn't been checked against measurements. In a related check of 14 measured bonds of H, O, Cl and I atoms to metals, r²SCAN+rVV10 overbound by a mean 12% (28% in the four with a halogen), where RPBE erred by 5%.", "In 25 such steps whose site and path were searched again, from other seeds and harder, the barrier moved by a mean 0.09 eV (16%). It fell by 0.1 to 0.2 eV in four, and rose by 0.1 to 0.5 eV in six. ", "Energies are electronic ones, extrapolated to no smearing, with no zero-point, thermal or entropy terms and no spin–orbit coupling. They hold for this slab and coverage, and the slab's size wasn't varied for this case.", "The adatom stands for one that a step edge, an ion or earlier etching has supplied, and the cost of making it isn't included. Real metals often etch through a thicker reacted layer, or as dimers and trimers, which weren't calculated.", "In tests on other adsorbates, a slab of six planes bound them more strongly than this one, by a mean 0.11 eV in r²SCAN+rVV10 (5% for CO)."], "doubts": ["The leaving molecule has an open shell, for which semilocal DFT without spin–orbit coupling is less sure. That bears only on the energies to the gas."], "reacting_bonds": {"mechanism_searched": "The adatom binds one more Br, which may also stay bound to the terrace. The path ends at the adsorbed IrBr₂, if that has a minimum, and the desorption is then given only as an energy.", "bonds_to_form": ["Ir65–Br67"], "bonds_free_to_break_or_stay": ["Ir51–Br67", "Ir62–Br67"]}, "outcome": "One saddle was found on the path. The step's largest rise is from the surface before the step to the products apart. The barrier's saddle is that of the approach across the terrace, with the new bond's atoms still 3.6 Å apart. At the path's end the new ligand is on 1 terrace atom.", "values": [{"quantity": "barrier", "definition": "The energy of the saddle less that of the surface before the step.", "eV": {"r²SCAN+rVV10": 0.32, "rev-vdW-DF2": 0.27, "RPBE": 0.2}, "agreement": "The slab's 2 methods with dispersion span 0.05 eV, or 16% of r²SCAN+rVV10's value.", "zero_point_term_to_add_eV": {"r²SCAN+rVV10": -0.01}}, {"quantity": "reverse barrier", "definition": "The energy of the saddle less that of the path's end.", "eV": {"r²SCAN+rVV10": 0.09, "rev-vdW-DF2": 0.1, "RPBE": 0.08}, "agreement": "The slab's 2 methods with dispersion span 0.01 eV.", "zero_point_term_to_add_eV": {"r²SCAN+rVV10": 0.0}}, {"quantity": "largest rise", "definition": "Each method's own largest rise from one state to a later one, between the reactants and the products, among the states that it calculated. In r²SCAN+rVV10 it's from the surface before the step to the products apart.", "eV": {"r²SCAN+rVV10": 5.01, "rev-vdW-DF2": 4.91, "RPBE": 3.42}, "agreement": "The slab's 2 methods with dispersion span 0.10 eV, or 2% of r²SCAN+rVV10's value.", "zero_point_term_to_add_eV": {"r²SCAN+rVV10": -0.02}}, {"quantity": "reaction energy", "definition": "The energy of the products apart less that of the surface before the step. It's negative where the step releases energy. The surface after was relaxed from this path's end, and may not be in its lowest form.", "eV": {"r²SCAN+rVV10": 5.01, "rev-vdW-DF2": 4.91, "RPBE": 3.42}, "agreement": "The slab's 2 methods with dispersion agree on the sign, and span 0.10 eV, or 2% of r²SCAN+rVV10's value. RPBE, without dispersion, has the same sign as r²SCAN+rVV10.", "zero_point_term_to_add_eV": {"r²SCAN+rVV10": -0.02}}, {"quantity": "reaction energy before anything leaves", "definition": "The energy of the path's end less that of the surface before the step. The path's end may not be the adsorbed product's lowest form.", "eV": {"r²SCAN+rVV10": 0.23, "rev-vdW-DF2": 0.17, "RPBE": 0.12}, "agreement": "The slab's 2 methods with dispersion agree on the sign, and span 0.06 eV, or 26% of r²SCAN+rVV10's value. RPBE, without dispersion, has the same sign as r²SCAN+rVV10.", "zero_point_term_to_add_eV": {"r²SCAN+rVV10": 0.0}}, {"quantity": "desorption energy of what leaves", "definition": "The energy of the products apart less that of the path's end. It includes the surface's relaxation afterwards, and no barrier to it was searched for. The path's end may not be the adsorbed product's lowest form.", "eV": {"r²SCAN+rVV10": 4.78, "rev-vdW-DF2": 4.74, "RPBE": 3.3}, "agreement": "The slab's 2 methods with dispersion agree on the sign, and span 0.04 eV, or 1% of r²SCAN+rVV10's value. RPBE, without dispersion, has the same sign as r²SCAN+rVV10.", "zero_point_term_to_add_eV": {"r²SCAN+rVV10": -0.02}}], "rate_constants": {"about": "log₁₀ of rates in s⁻¹ over one saddle at one site, by harmonic transition-state theory. Each takes its method's energies, and r²SCAN+rVV10's quantum vibrations of the atoms that the zero-point terms cover, with those under 50 cm⁻¹ raised to that. The spread is that of the methods with dispersion. It isn't the whole error, since tunnelling, other paths, anharmonic motion and the other atoms' entropy are left out. None is given where a barrier is too low for the theory, or from a molecule that the method binds by under 3kT. They haven't been checked against measurements, and aren't rates of growth or etching.", "tables": [{"of": "From the surface before the step over the saddle. The products lie above this saddle, so the whole step can be far slower.", "rates": [{"celsius": 25, "log10_per_second": {"r²SCAN+rVV10": 7.1, "rev-vdW-DF2": 8.0, "RPBE": 9.1}, "spread_in_decades": 0.9}, {"celsius": 250, "log10_per_second": {"r²SCAN+rVV10": 9.4, "rev-vdW-DF2": 9.9, "RPBE": 10.6}, "spread_in_decades": 0.5}, {"celsius": 600, "log10_per_second": {"r²SCAN+rVV10": 10.6, "rev-vdW-DF2": 11.0, "RPBE": 11.3}, "spread_in_decades": 0.4}]}, {"of": "Backwards from the path's end over the saddle.", "rates": [{"celsius": 25, "log10_per_second": {"r²SCAN+rVV10": 10.8, "rev-vdW-DF2": 10.6, "RPBE": 11.0}, "spread_in_decades": 0.2}, {"celsius": 250, "log10_per_second": {"r²SCAN+rVV10": 11.4, "rev-vdW-DF2": 11.3, "RPBE": 11.6}, "spread_in_decades": 0.1}, {"celsius": 600, "log10_per_second": {"r²SCAN+rVV10": 11.8, "rev-vdW-DF2": 11.7, "RPBE": 11.9}, "spread_in_decades": 0.1}]}]}, "notes": ["A separate search found no form of the adsorbed product that lies more than 0.05 eV below the path's end in r²SCAN+rVV10."], "states": {"about": "All of these are r²SCAN+rVV10's, unless a key names another method. An atom's number is its place in the cell, and a bonded neighbour is any atom within about 1.3 times the sum of the covalent radii, which at a saddle can be a mere contact. Energies count from the surface before the step, with any arriving gas far away. An imaginary wavenumber is from DFT's curvature along a direction that the optimiser's model gave, so its size is a lower limit. Atoms' moments are Hirshfeld's. Where a molecule has no bound empty level, its LUMO is a state of its box. A d band's centre is taken from 10 eV below the Fermi level to 5 eV above. The dipole is the whole cell's, and is positive where its positive end is on top.", "in_order": [{"state": "the surface before the step", "is": "a minimum", "energy_eV": 0.0, "lengths_Å": {"Ir65–Br67": 4.18, "Ir51–Br67": 2.61, "Ir62–Br67": 2.6}, "bonded_neighbours_Å": {"Ir51": "Br67 2.61, 9 Ir at 2.64 to 2.80", "Ir62": "Br67 2.60, 9 Ir at 2.64 to 2.80", "Ir65": "Br66 2.33, Ir49 2.45, Ir52 2.45, Ir64 2.45", "Br67": "Ir62 2.60, Ir63 2.61, Ir51 2.61"}, "bader_charges_e": {"Ir51": 0.01, "Ir62": 0.01, "Ir65": 0.15, "Br67": -0.21}, "work_function_eV": 5.44, "d_band_centres_from_the_fermi_level_eV": {"Ir51": -2.62, "Ir62": -2.59, "Ir65": -2.28}, "dipole_e_Å": 0.12}, {"state": "the path's start", "is": "a minimum", "energy_eV": 0.0, "lengths_Å": {"Ir65–Br67": 4.18, "Ir51–Br67": 2.62, "Ir62–Br67": 2.6}}, {"state": "the saddle", "is": "a saddle", "energy_eV": 0.32, "lengths_Å": {"Ir65–Br67": 3.59, "Ir51–Br67": 3.48, "Ir62–Br67": 3.34}, "angles_deg": {"Ir51–Br67–Ir65": 81, "Ir62–Br67–Ir65": 120}, "imaginary_wavenumber_per_cm": 39, "bonded_neighbours_Å": {"Ir51": "9 Ir at 2.65 to 2.75", "Ir62": "9 Ir at 2.66 to 2.75", "Ir65": "Br66 2.33, Ir49 2.44, Ir64 2.45, Ir52 2.46", "Br67": "Ir63 2.46"}, "bader_charges_e": {"Ir51": -0.03, "Ir62": -0.03, "Ir65": 0.18, "Br67": -0.3}, "work_function_eV": 5.71, "dipole_e_Å": -0.04}, {"state": "the path's end", "is": "a minimum", "energy_eV": 0.23, "lengths_Å": {"Ir65–Br67": 2.76, "Ir51–Br67": 3.77, "Ir62–Br67": 3.99}, "bonded_neighbours_Å": {"Ir51": "9 Ir at 2.65 to 2.74", "Ir62": "9 Ir at 2.67 to 2.73", "Ir65": "Br66 2.36, Br67 2.76, Ir64 2.45, Ir52 2.45, Ir49 2.47", "Br67": "Ir63 2.50, Ir65 2.76"}, "bader_charges_e": {"Ir51": -0.05, "Ir62": -0.06, "Ir65": 0.24, "Br67": -0.26}, "work_function_eV": 5.8, "dipole_e_Å": -0.09}, {"state": "the surface after the step", "is": "a minimum", "bonded_neighbours_Å": {"Ir51": "9 Ir at 2.68 to 2.71", "Ir62": "9 Ir at 2.68 to 2.71"}, "bader_charges_e": {"Ir51": -0.07, "Ir62": -0.07}, "work_function_eV": 5.63, "dipole_e_Å": 0.01}, {"state": "the leaving gas", "is": "a molecule of IrBr₂", "lengths_Å": {"Ir65–Br67": 2.31}, "bonded_neighbours_Å": {"Ir65": "Br67 2.31, Br66 2.31", "Br67": "Ir65 2.31"}, "bader_charges_e": {"Ir65": 0.55, "Br67": -0.28}, "moments_muB": {"molecule": 3.0, "Ir65": 2.26, "Br66": 0.37, "Br67": 0.37}, "homo_lumo_gap_eV": {"r²SCAN+rVV10": 1.25}}]}, "structures": {"about": "Positions in Å of the reacting groups and the atoms that hold them, with the vacuum along +z. The minima and saddles are r²SCAN+rVV10's. The slab is periodic in its plane, so two bonded atoms may be printed a cell apart.", "the path's start": "Ir49 0.00 6.36 12.64; Ir51 2.76 1.58 12.59; Ir52 1.43 3.90 12.62; Ir62 1.35 -0.84 12.59; Ir63 -0.04 1.55 12.58; Ir64 -1.46 3.87 12.64; Ir65 -0.01 4.71 14.44; Br66 0.00 4.65 16.77; Br67 1.35 0.76 14.64", "the saddle": "Ir49 0.00 6.37 12.64; Ir51 2.74 1.57 12.56; Ir52 1.44 3.88 12.63; Ir62 1.36 -0.81 12.56; Ir63 0.00 1.53 12.60; Ir64 -1.44 3.87 12.64; Ir65 0.00 4.72 14.43; Br66 -0.01 4.96 16.75; Br67 0.31 1.19 15.02", "the path's end": "Ir49 0.00 6.36 12.67; Ir51 2.74 1.56 12.56; Ir52 1.46 3.88 12.61; Ir62 1.36 -0.80 12.56; Ir63 0.00 1.54 12.65; Ir64 -1.46 3.88 12.61; Ir65 0.00 4.62 14.43; Br66 0.01 5.29 16.69; Br67 -0.01 1.94 15.11"}, "run_times": ["search for an adatom's site with the learned potential PET-MAD and D3(BJ), 2 runs (67 atoms): 458 to 636 s each on 16 vCPUs (AMD EPYC).", "r²SCAN+rVV10 relaxation, with the learned potential PET-MAD choosing the steps, 8 runs (64 to 67 atoms): 158 to 798 s each on 16 vCPUs (AMD EPYC, Intel Xeon).", "r²SCAN+rVV10 single point, with a search for lower electronic states, 11 runs (64 to 67 atoms): 459 to 1,352 s each on 16 vCPUs (AMD EPYC, AMD EPYC 9755, Intel Xeon).", "r²SCAN+rVV10 relaxations of a molecule in the DFT code, from several shapes and spins (3 atoms): 2,172 s on 8 vCPUs (AMD EPYC).", "search for the step's paths with the learned potential PET-MAD and D3(BJ) (67 atoms): 495 s on 16 vCPUs (Intel Xeon).", "starts for a second search with the learned potential PET-MAD and D3(BJ) (67 atoms): 246 s on 8 vCPUs (AMD EPYC).", "searches for saddles and their ends with a learned potential, and not DFT, 6 runs (67 atoms): 17 to 76 s each on one shared H100.", "single points on a second search's paths with the learned potential PET-MAD and D3(BJ) (67 atoms): 33 s on 4 vCPUs (Intel Xeon).", "r²SCAN+rVV10 search for saddles and their ends in the DFT code, with the learned potential PET-MAD choosing the steps (67 atoms): 1,828 s on 16 vCPUs (AMD EPYC).", "r²SCAN+rVV10 relaxation of a molecule in the DFT code, with the learned potential PET-MAD choosing the steps, 2 runs (3 atoms): 110 to 196 s each on 8 vCPUs (Intel Xeon).", "r²SCAN+rVV10 single point of a molecule in the DFT code, with a search for lower electronic states, 2 runs (3 atoms): 73 to 84 s each on 8 vCPUs (Intel Xeon).", "rev-vdW-DF2 single point of a molecule in the DFT code, with a search for lower electronic states (3 atoms): 81 s on 8 vCPUs (AMD EPYC 9755).", "RPBE single point of a molecule in the DFT code, with a search for lower electronic states (3 atoms): 56 s on 8 vCPUs (Intel Xeon).", "rev-vdW-DF2 single point, with a search for lower electronic states, 2 runs (67 atoms): 309 to 403 s each on 16 vCPUs (AMD EPYC).", "RPBE single point, with a search for lower electronic states, 2 runs (67 atoms): 432 to 608 s each on 16 vCPUs (AMD EPYC, Intel Xeon).", "rev-vdW-DF2 single points on 3 structures in the DFT code, with a search for lower electronic states (67 atoms): 1,309 s on 16 vCPUs (Intel Xeon).", "RPBE single points on 3 structures in the DFT code, with a search for lower electronic states (67 atoms): 1,105 s on 16 vCPUs (Intel Xeon).", "r²SCAN+rVV10 force constants by finite differences in the DFT code, 4 runs (64 to 67 atoms): 1,519 to 2,214 s each on 16 vCPUs (AMD EPYC, Intel Xeon).", "r²SCAN+rVV10 force constants by finite differences in the DFT code (3 atoms): 316 s on 8 vCPUs (Intel Xeon).", "relaxations with a learned potential, and not DFT (67 atoms): 1 s on one shared H100.", "r²SCAN+rVV10 rough relaxation of a proposed saddle across its mode in the DFT code, with the learned potential PET-MAD choosing the steps, 2 runs (67 atoms): 99 to 109 s each on 16 vCPUs (AMD EPYC)."]}